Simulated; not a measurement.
{"formula": "Sc4PdGa", "space_group": "Cm", "property": "plasma frequency and Fermi velocity", "method": {"name": "r²SCAN", "program": "The DFT code and BoltzTraP2 26.3.1", "known_error": "In our tests on 28 metals, its plasma frequencies missed the measured ones by 13% in the median and were mostly too high, most of all in the magnets Fe and FeSn, at 1.7 and 2.6 times the measured."}, "notes": ["BoltzTraP2 interpolated the bands from 432 irreducible k-points. The sums over the Fermi surface are at 300 K, without spin–orbit coupling. The plasma frequency is Drude's, unscreened. All electrons are taken to have one mean free path λ, which isn't calculated. Correlations that make electrons heavier are left out.", "These are the figures of the magnetic order that is given, and can change much with that order.", "The remaining notes are on the crystal's structure and ground state.", "r²SCAN can give a metal moments that are too large, or that the real one lacks, and can choose the wrong order."], "structure": {"cell": {"a": 11.234, "b": 3.391, "c": 7.921, "beta": 122.67}, "sites": [["Sc", "2a", 0, 0, 0], ["Sc", "2a", 0.1805, 0, 0.7281], ["Sc", "2a", 0.4174, 0, 0.2841], ["Sc", "2a", 0.7295, 0, 0.408], ["Pd", "2a", 0.7081, 0, 0.0236], ["Ga", "2a", 0.4482, 0, 0.6734]], "relaxed_in": "r²SCAN", "starting_structure": "a calculated one from the Alexandria database"}, "values": {"plasma_frequency_eV": 2.24, "rms_fermi_velocity_1e5_m_per_s": 2.33, "resistivity_times_mean_free_path_1e-16_ohm_m2": 26.6, "lowest_plasma_frequency_eV": 1.12, "highest_plasma_frequency_eV": 3.36, "resistivity_times_mean_free_path_along_best_axis_1e-16_ohm_m2": 13.6, "resistivity_times_mean_free_path_along_worst_axis_1e-16_ohm_m2": 63.4, "spin_polarisation_of_current_percent": 9}, "ground_state": {"method": "r²SCAN", "program": "dft", "energy_above_hull_meV_per_atom": 77, "magnetic_order": "ferromagnetic"}, "notes_on_the_results": {"notes": ["The plasma frequency is 3.36 eV along b, 1.60 at 10° from a and 1.12 at 10° from the normal to the ab plane, with a root mean square of 2.24.", "The resistivity times λ is 13.6 × 10⁻¹⁶ Ω m² along b, 42.9 at 6° from a and 63.4 at 6° from the normal to the ab plane, with a harmonic mean of 26.6.", "The mean plasma frequency is 1.66 eV for the majority spin and 1.51 eV for the minority spin, which add in squares. In these sums the two spins have 0.51 and 0.24 states per eV and atom, with root-mean-square velocities of 2.09 and 2.79 × 10⁵ m/s. With one relaxation time, the current's spin polarisation is 9%, in favour of the majority spin."]}, "run_times": {"this_property": ["r²SCAN single point with band energies, 3 runs (6 atoms, 810 k-points, spin-polarised): from 52 s (bands at 148 k-points) to 67 s (bands at 432 k-points) on 16 vCPUs (Intel Xeon), summing to 2.9 min.", "BoltzTraP2, band interpolation and Boltzmann transport, 2 runs (6 atoms, 10 bands): 4 s (148 irreducible k-points) and 4 s (432 irreducible k-points) on 4 vCPUs (AMD EPYC).", "Together these used 47 vCPU-minutes."]}}